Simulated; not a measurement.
{"formula": "Hf2CuP", "space_group": "P2_1/m", "property": "optical response and colour of a metal", "method": {"name": "r²SCAN", "program": "dft", "known_error": "In our tests on 21 metals, its reflectance near 633 nm missed the measured one by 4 percentage points in the median, but by 19 to 28 in copper, TiN and AuAl₂, and in an earlier test by 38 in VN."}, "notes": ["The spectrum is that of independent particles, without local fields or spin–orbit coupling. The free electrons' damping isn't calculated, but taken as 0.1 eV. The transitions between bands are smeared by 0.1 eV, and their lifetimes, which would smooth peaks and dips, are left out.", "A reflectance is a flat surface's at normal incidence, and the colour is that of its mirror reflection in daylight. They and ε are means over polarisations. The film is free-standing and has that mean ε, and the sunlight is AM1.5G. The sphere is far smaller than the wavelength, and a value for a range is a mean over photon energy.", "r²SCAN puts the filled d bands of Cu too high, so any transitions from them begin too low, in a true metal by some tenths of an eV.", "The lowest plasmon is taken as the first energy at which ε₁ rises through zero with an ε₂ under 2, or under 5 if that zero is sharp. The strongest peak of energy loss can lie far higher. Over 8 eV ε₁ often grazes zero, so the plasmon can be many eV wide, and another zero could have counted. Its energy hasn't been tested against measurement."], "structure": {"cell": {"a": 5.211, "b": 3.591, "c": 7.47, "beta": 110.14}, "sites": [["Hf", "2e", 0.2185, 0.25, 0.4249], ["Hf", "2e", 0.724, 0.25, 0.928], ["Cu", "2e", 0.6395, 0.25, 0.2866], ["P", "2e", 0.1378, 0.25, 0.7904]], "relaxed_in": "r²SCAN", "starting_structure": "a calculated one, made by putting other elements into a structure from the Materials Project or the Crystallography Open Database and relaxing it with the learned potential PET-OMat"}, "values": {"unscreened_plasma_energy_of_free_electrons_eV": 4.03, "least_unscreened_plasma_energy_over_polarisations_eV": 2.53, "polarisation_of_plasmon_and_onset": "in the direction in which the crystal conducts best", "lowest_plasmon_eV": 18.69, "interband_onset_eV": null, "reflectance_percent": {"450 nm": 42, "550 nm": 41, "633 nm": 42, "650 nm": 43}, "permittivity_at_633_nm": {"ε1": 5.1, "ε2": 13}, "interband_ε2": {"0.5 eV": 36, "0.75 eV": 30, "1 eV": 20, "1.25 eV": 16, "1.5 eV": 15, "2 eV": 13, "3 eV": 13, "5 eV": 11}, "colour_CIELAB": {"L*": 70, "a*": 1, "b*": -1, "C*": 1}, "sunlight_absorbed_by_an_opaque_piece_percent": 51, "daylight_through_a_10_nm_film_percent": 33, "width_of_hyperbolic_range_eV": 0.0, "absorption_of_a_small_sphere_in_water_um2_per_um3": {"400 to 700 nm": 14, "700 to 1350 nm": 7.7}, "mean_interband_ε2_from_800_to_2500_nm": 22}, "ground_state": {"method": "r²SCAN", "program": "dft", "energy_above_hull_meV_per_atom": 0, "magnetic_order": "none"}, "notes_on_the_results": {"notes": ["The free electrons' plasma energy is 4.03 eV (5.6 along b, 3.3 at 6° from a and 2.5 nearly perpendicular to the ab plane). The plasmon is given for light polarised in the direction in which the crystal conducts best. That polarisation's ε₁ first rises through zero at 1.55 eV, but with an ε₂ of 11 that is too damped to count as a plasmon. The lowest zero that is sharp, or has little loss, is the plasmon at 18.69 eV.", "For light polarised in the direction in which the crystal conducts best, the ε₂ of the transitions between bands is already over 1 at 0.3 eV, the lowest energy that is looked at, so no onset is given. A clear window, in which it stays under 1 just above the plasmon, is looked for only where the plasmon lies under 5 eV.", "At 633 nm, depending on the polarisation, the reflectance runs from 40 to 45%, a contrast of 4 points by the unrounded values.", "The absorption of a small sphere of it in water has no strong, clear peak between 0.5 and 5 eV, but rises to 43 μm² per μm³ by 5 eV. The sphere's plasmon needs ε₁ near −3.5 and a small ε₂.", "From 5.61 eV to 7.32 eV, ε₁ is negative for one polarisation and positive for another, and that is the widest of several such stretches. But to count as hyperbolic it has to be larger in size than ε₂ in both, and no such range is 0.05 eV wide. Within that stretch it comes nearest at 6.36 eV, where ε is −1.4 + 9.2i along b and 1.3 + 8.1i nearly perpendicular to the bc plane."]}, "run_times": {"this_property": ["r²SCAN single point with independent-particle optics (8 atoms, 420 k-points, 210-point k-mesh for the optics, 138 bands, k·p interpolation between the k-points): 2.1 min on 4 vCPUs (AMD EPYC)."]}}